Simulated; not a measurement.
{"material": "amorphous In₃₀Zn₂₉Sn₂₇Ge₁₄ oxide", "nominal_atomic_percent": {"Ge": 5.47, "In": 11.72, "O": 60.94, "Sn": 10.55, "Zn": 11.33}, "how_its_cells_were_made": "The learned potential PET-MAD-S 1.6 cooled 6 melts of about 102 atoms (starting temperature 3200 to 3900 K) at 70 to 87 K/ps, with its pressure corrected to DFT's, to 45% of their starting temperature, and then to 300 K in a few ps. VASP, in r²SCAN+rVV10 without spin, then relaxed each glass's atoms and volume at 0 K. Springs kept the hot anions from pairing. So fast a quench leaves more disorder than a real glass has, and the composition may really crystallise or unmix.", "cell": "Number 4 of 6. One cell's values scatter about the glass's.", "atoms_in_the_cell": {"Ge": 6, "In": 12, "O": 62, "Sn": 10, "Zn": 12}, "structure": {"method": "A learned potential's quench, last relaxed in r²SCAN+rVV10 by our DFT code.", "cubic_cell_side_angstrom": 10.967, "positions_angstrom": {"Ge": [[7.29, 10.88, 8.5], [0.42, 9.52, 4.84], [1.68, 1.94, 1.72], [3.8, 0.84, 3.2], [2.84, 3.46, 6.31], [8.41, 1.51, 5.18]], "In": [[5.63, 9.55, 3.7], [5.95, 7.56, 9.93], [0.37, 5.07, 7.9], [0.68, 4.74, 4.01], [8.77, 7.92, 7.4], [3.37, 5.4, 10.27], [0.0, 0.19, 7.24], [1.83, 2.14, 9.12], [0.48, 4.74, 0.6], [9.33, 10.62, 2.48], [10.41, 10.93, 10.32], [5.35, 1.13, 5.92]], "O": [[8.84, 6.65, 5.83], [9.69, 3.94, 10.8], [4.72, 6.64, 0.59], [2.21, 8.2, 1.88], [9.33, 4.3, 7.65], [0.75, 5.62, 5.93], [1.41, 1.36, 0.12], [6.34, 4.51, 7.89], [2.04, 0.23, 8.06], [7.41, 6.36, 2.5], [6.51, 8.77, 0.58], [9.86, 6.7, 8.75], [7.74, 9.77, 7.26], [7.07, 0.33, 5.02], [4.53, 10.44, 7.08], [4.83, 7.75, 3.22], [0.69, 3.27, 2.25], [0.55, 6.78, 10.89], [7.34, 6.1, 10.61], [7.57, 3.79, 1.69], [10.73, 1.52, 8.93], [1.58, 4.29, 9.68], [6.56, 8.45, 5.19], [5.97, 10.04, 9.32], [9.92, 9.34, 5.77], [9.58, 4.32, 4.32], [5.15, 4.07, 10.65], [8.39, 0.38, 9.75], [0.86, 9.43, 10.79], [1.41, 3.15, 7.26], [4.4, 6.5, 8.91], [4.23, 7.5, 6.27], [6.64, 7.43, 7.92], [10.96, 9.32, 3.16], [4.78, 2.04, 4.08], [10.34, 9.48, 8.51], [6.39, 1.43, 0.48], [4.08, 1.92, 9.56], [6.5, 1.35, 7.8], [9.24, 1.26, 6.72], [10.68, 6.01, 2.35], [2.47, 5.25, 1.18], [3.96, 10.65, 4.56], [3.44, 2.37, 1.94], [1.77, 8.64, 5.54], [9.54, 8.87, 1.05], [6.33, 5.42, 5.46], [4.21, 2.56, 6.94], [2.4, 6.13, 3.97], [2.09, 0.42, 2.61], [1.04, 0.1, 5.41], [9.5, 1.12, 3.9], [7.64, 3.04, 9.54], [7.69, 9.53, 3.04], [9.59, 1.07, 1.0], [1.62, 6.96, 8.07], [2.4, 3.38, 4.61], [3.83, 10.29, 10.71], [4.9, 10.82, 2.18], [4.91, 5.08, 2.68], [7.49, 2.96, 5.49], [3.42, 5.08, 6.68]], "Sn": [[8.29, 2.46, 0.36], [0.44, 7.98, 9.3], [5.29, 6.0, 7.13], [5.71, 10.52, 0.33], [2.38, 6.78, 5.98], [6.24, 5.26, 1.13], [8.28, 4.77, 5.87], [3.49, 6.64, 2.32], [5.69, 2.94, 8.82], [0.24, 7.88, 1.6]], "Zn": [[3.83, 10.86, 8.86], [8.14, 9.52, 5.07], [8.85, 5.05, 2.72], [9.11, 2.45, 8.27], [6.23, 6.73, 4.11], [8.59, 5.1, 9.51], [2.79, 10.34, 6.2], [4.63, 2.37, 0.48], [7.9, 8.04, 1.7], [4.03, 3.73, 3.57], [2.44, 9.91, 0.94], [5.65, 8.89, 6.85]]}}, "density": {"method": "The volume that VASP's r²SCAN+rVV10 gave after the learned potential's quench.", "known_error": "It was 4% from the measured density (root mean square) in 45 oxide glasses and dense films.", "g_per_cm3": 6.01}, "thermal_conductivity": {"method": "Calculated by the harmonic theory of Allen and Feldman, in r²SCAN+rVV10 without spin, by our plane-wave PAW DFT code. That relaxed the cell's atoms again at its volume, to 0.003 eV/Å, and found its force constants by perturbation theory, at 500 eV and Γ. They were interpolated to 4×4×4 wavevectors, with the long-ranged forces of the Born charges. A mode's diffusivity sums its couplings to the others by the heat flux, and we gave that sum's delta function a Gaussian's standard deviation of 0.99 meV, which is four spacings of the lower half of the modes. The modes have Bose–Einstein statistics, and the structure is frozen at every temperature. Anharmonicity, the long free paths of sound waves, any electrons' heat and a film's interfaces are left out.", "known_error": "It usually reads low, and it failed its check on films. For about 55 bulk oxide glasses at room temperature, it gave a median 0.8 of the measured value, and 0.65 to 1.1 for eight in ten. About a quarter of those were measured as diffusivities, which we multiplied by our own heat capacities. For 19 oxide and nitride films the median was 0.8 too, but that range was 0.5 to 1.6, and it predicted the changes between one laboratory's films no better than assuming none. In–Zn and In–Ga–Zn oxides read 0.45 to 0.75, and no oxide of Hf or Zr could be checked. Other temperatures are nearly unchecked, and the cold values can be much lower still, as Si₃N₄'s was at 100 K.", "at_300_k_w_per_m_k": 0.735, "along_x_y_and_z_at_300_k_w_per_m_k": [0.703, 0.706, 0.797], "by_temperature_w_per_m_k": {"100 K": 0.431, "150 K": 0.558, "200 K": 0.641, "250 K": 0.697, "300 K": 0.735, "400 K": 0.781, "500 K": 0.806, "600 K": 0.821}}, "dielectric_response": {"method": "Perturbation theory in r²SCAN+rVV10 by our DFT code, on a shifted 2×2×2 mesh, with the ions' part from the harmonic modes at Γ. One soft mode can dominate that part in a cell.", "known_error": "These weren't themselves checked against measurements. In 356 oxide cells both constants were a median 2% above those of a method in VASP, whose static constant erred by about 25% against measured oxides. That one was 1.6 to 1.8 times too high for five of nine films with much La or Zr, and only 0.4 to 0.6 of the four highest measured constants, those of Nb₂O₅, SrTa₂O₆, LaLuO₃ and a bismuth borate.", "electronic_dielectric_constant": 4.09, "static_dielectric_constant": 13.2, "mean_born_charges_e": {"Ge": 3.34, "In": 3.28, "O": -2.02, "Sn": 3.96, "Zn": 2.17}}, "run_times": ["r²SCAN+rVV10 relaxation, perturbation theory with a field and Allen–Feldman sums in our DFT code (102 atoms): 803 s on 16 vCPUs (AMD EPYC)."]}